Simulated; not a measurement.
{"formula": "NiIrAsO6", "space_group": "P-31c", "property": "magnetic moments under pressure", "method": {"name": "r²SCAN+U (U = 2.4 eV on Ni), from cells of slightly less and more volume with the shape and atoms relaxed, at 0 K", "program": "dft", "known_error": "In our tests of r²SCAN on three strongly magnetic metals, the net moment's fall with pressure was within 12% of the measured one in two of them, but three times too small in YFe₂, and in 29 crystals whose d ln m/d ln V was 1 or more, another meta-GGA found no magnetic order in half, and typically differed by a factor of two in the rest."}, "notes": ["The values leave out spin–orbit coupling.", "The remaining notes are on the crystal's structure and ground state.", "The magnetic orders were compared without spin–orbit coupling, which is strong on Ir, and can change which is lowest.", "r²SCAN+U can choose the wrong magnetic order, or give one to a crystal that really has none."], "caution": "The crystal's structure or ground state is in some doubt; see the notes after the results.", "structure": {"cell": {"a": 4.964, "c": 8.649}, "sites": [["Ni", "2b", 0, 0, 0], ["Ir", "2c", "1/3", "2/3", 0.25], ["As", "2d", "2/3", "1/3", 0.25], ["O", "12i", 0.0166, 0.3611, 0.6334]], "relaxed_in": "r²SCAN+U (U = 2.4 eV on Ni)", "starting_structure": "a calculated one from the Alexandria database"}, "values": {"log_moment_slope_with_log_volume": 0.33, "hydrostatic_bulk_modulus_GPa": 153}, "ground_state": {"method": "r²SCAN+U", "program": "dft", "energy_above_hull_meV_per_atom": 77, "magnetic_order": "ferrimagnetic"}, "notes_on_the_results": {"notes": ["With 2% less and more volume (steps of 0.02 in ln V), and the shape and atoms relaxed, in the same magnetic order, the pressure changes by +3.21 and −2.91 GPa, which is a bulk modulus of 153 GPa. Each 1% of volume changes a by 0.19% and c by 0.63%.", "The integral of the spin density's size, which is 0.41 μB per atom, changes by −0.69% when squeezed and by +0.63% when stretched, so d ln m/d ln V is 0.33.", "The remaining notes are on the crystal's structure and ground state.", "The Ir ions lie on a symmetry axis and, by a rough count from the net moment, may have their d level partly filled, and no run started from a Jahn–Teller distortion that alternates from ion to ion. So r²SCAN+U could have missed a gap that needs such a distortion, or an order of the orbitals or charges.", "The crystal comes out as a metal with its U, which suits insulators: a U favours moments, and an order of charges or orbitals that would open a gap can be missed.", "Spin–orbit coupling takes the ground state's density of states at the Fermi level from 0.14 to 0.11 per eV per atom."]}, "run_times": {"this_property": ["r²SCAN+U relaxation in a fixed cell, 5 runs (18 atoms, 600 k-points, spin-polarised): from 25 s (1 step) to 45 s (4 steps) on 16 vCPUs (AMD EPYC), summing to 2.8 min."]}}